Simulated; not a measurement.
{"material": "TaPd₃ on β-Ga₂O₃(001)", "family": "contacts to zinc oxide and gallium oxide", "design": {"semiconductor": "beta-Ga2O3", "face": "(001)", "contact": "TaPd3"}, "name": "TaPd₃ on β-Ga₂O₃(001)", "semiconductor": "beta-Ga2O3", "semiconductor_face": "(001)", "contact": "TaPd3", "contact_structure": "relaxed from COD 1523443", "contact_space_group": "I4/mmm", "spin": "none, so any magnetic order is left out", "terminating_element": null, "segregated_element": null, "method": "Periodic cells of alternating semiconductor and contact, each with two interfaces and its own orientation of the contact, which takes the strain. The learned potential PET-MAD chose each cell's endings and arrangement. The DFT code then relaxed all but the semiconductor's middle in r²SCAN (PAW, 480 eV). A barrier joins r²SCAN's Fermi level to the bulk's HSE06 band edges through the electrostatic potential in that middle. It and the interface energy are means of the cell's two interfaces. The interface energy is against the bulk semiconductor and the strained contact, whose strain energy is the learned potential's, at the chemical potentials given, which are in the middle of any range that is left free, and against the pure element for any added atoms. That with no reservoir has each cell at the potentials that favour it least, of those that the two crystals allow. A relaxation has settled once its forces are under 0.12 eV/Å and the next step promises under 0.03 eV, or once they are under 0.35 eV/Å and two steps have gained under 0.03 eV.", "check_against_measurements": {"summary": "This method failed its comparison with measurements on such contacts. Against published electron barriers of 28 contacts on ZnO and β-Ga₂O₃, it was 0.57 eV off (root mean square), and 0.28 eV too low on average. The difference between two contacts was 0.75 eV off, which is worse than the 0.25 eV of predicting none, as it makes barriers vary with the metal far more than measured ones do. Compounds and interface energies are unchecked. That comparison came before the search was made to favour stoichiometric faces, and a rerun of most of its cases was still worse than predicting none. The calculated gaps of ZnO and β-Ga₂O₃ are only 2.50 and 4.19 eV, against a measured 3.35 (as quoted in Allen's thesis, University of Canterbury, 2008) and 4.88 (as quoted by Mock et al., Physical Review B 96, 245205, 2017), so hole barriers are probably too low. So these values are this method's, and aren't known to be a real contact's.", "properties": {}}, "notes": ["every interface is clean and at 0 K; the search lets the outer 3 to 4 Å of each crystal mix, which for a reactive metal can take up most or all of the contact, as that may be only 11 Å thick", "the search is short and can miss the lowest arrangement, and the barriers have no image lowering or band bending", "the k-mesh is shifted to leave out the zone's centre, so states at a band's very edge aren't sampled; a negative barrier means that the Fermi level lies in the band, and its size is rough", "in choosing the cells, any more or less O than a stoichiometric face has was priced at whichever end of the semiconductor's range of chemical potentials favours it least"], "caution": "Some of these results are doubtful; see the notes after them.", "electron_barrier_eV": 0.49, "hole_barrier_eV": 3.69, "hse06_band_gap_eV": 4.19, "interface_energy_J_per_m2": 1.45, "interface_energy_with_no_reservoir_J_per_m2": 1.7, "values_are": "means over the cells", "cells_without_a_result": 0, "barrier_standard_error_eV": 0.24, "barrier_standard_error_is": "from these cells' scatter", "chemical_potentials_against_the_elements_eV": {"Ga": -2.61, "O": -1.74, "Ta": -0.98, "Pd": -0.33}, "cells": [{"contact_face": "(101)", "contact_strains_percent": [4.9, 2.4], "area_angstrom2": 55.9, "formula": "Ga49O75Pd37Ta14", "electron_barrier_eV": 0.02, "hole_barrier_eV": 4.17, "interface_energy_J_per_m2": 1.07, "rough_electron_barriers_at_the_semiconductors_upper_and_lower_faces_from_the_field_in_its_middle_eV": [0.11, -0.06], "k_mesh": [4, 4, 1], "largest_force_eV_per_angstrom": 0.07, "relaxation_settled": true, "thickest_mixed_layer_angstrom": 2.6, "contact_atoms": 51, "contact_atoms_over_3.6_angstrom_from_the_semiconductors": 31, "structure_from_the_learned_potential": {"lattice_angstrom": [[4.557, 6.128, 0.0], [-4.557, 6.128, 0.0], [-2.644, 1.122, 38.59]], "species": ["Pd", "Pd", "Pd", "Pd", "Pd", "Pd", "Pd", "Pd", "Pd", "Ga", "Ta", "Ta", "O", "O", "O", "Ga", "Ga", "Ta", "O", "O", "O", "Ga", "Ga", "Ga", "O", "O", "O", "O", "O", "O", "Ga", "Ga", "Ga", "O", "O", "O", "Ga", "Ga", "Ga", "O", "O", "O", "O", "O", "O", "Ga", "Ga", "Ga", "O", "O", "O", "Ga", "Ga", "Ga", "O", "O", "O", "O", "O", "O", "Ga", "Ga", "Ga", "O", "O", "O", "Ga", "Ga", "Ga", "O", "O", "O", "O", "O", "O", "Ga", "Ga", "Ga", "O", "O", "O", "Ga", "Ga", "Ga", "O", "O", "O", "O", "O", "O", "Ga", "Ga", "Ga", "O", "O", "O", "Ga", "Ga", "Ga", "O", "O", "O", "O", "O", "O", "Ga", "Ga", "Ga", "O", "O", "O", "Ga", "Ga", "Ga", "O", "O", "O", "O", "O", "O", "Ga", "Ga", "Ga", "O", "O", "O", "Ga", "Ga", "Ga", "O", "O", "O", "O", "O", "O", "Ta", "Ga", "Ta", "Pd", "Pd", "Pd", "Pd", "Pd", "Pd", "Pd", "Pd", "Pd", "Pd", "Ta", "Ta", "Ta", "Pd", "Pd", "Pd", "Pd", "Pd", "Pd", "Pd", "Pd", "Pd", "Ta", "Ta", "Ta", "Pd", "Pd", "Pd", "Pd", "Pd", "Pd", "Pd", "Pd", "Pd", "Ta", "Ta", "Ta"], "cartesian_positions_angstrom": [[0.461, 3.269, -14.765], [0.567, 11.407, -14.726], [0.625, 7.337, -14.58], [-2.022, 7.276, -13.813], [2.491, 5.435, -13.786], [-2.086, 3.098, -13.464], [-0.215, 1.197, -13.077], [-0.328, 5.247, -12.951], [-0.21, 9.438, -12.933], [1.74, 3.342, -12.695], [-2.985, 5.319, -12.334], [1.498, 7.13, -12.012], [0.156, 6.394, -10.717], [2.864, 6.372, -10.716], [-3.077, 6.384, -10.7], [-1.58, 3.572, -10.677], [0.075, 9.654, -10.499], [1.527, 3.262, -10.135], [1.555, 8.458, -10.11], [-0.109, 2.385, -9.983], [-1.455, 8.458, -9.821], [-0.102, 0.421, -9.541], [-1.459, 6.533, -9.518], [1.527, 6.706, -9.26], [-1.479, 4.699, -8.93], [-0.043, 10.818, -8.918], [1.52, 4.707, -8.899], [-3.057, 6.757, -8.17], [-0.005, 6.745, -8.076], [3.061, 6.744, -8.075], [-3.034, 4.834, -7.526], [-0.043, 4.832, -7.39], [3.076, 4.83, -7.366], [1.517, 9.038, -7.269], [0.024, 2.926, -7.197], [-1.541, 9.056, -7.154], [-3.041, 8.036, -6.796], [-1.51, 2.011, -6.788], [-0.005, 8.128, -6.78], [-1.554, 5.164, -6.297], [0.04, 11.292, -6.296], [1.515, 5.184, -6.299], [3.037, 7.619, -5.057], [0.002, 7.612, -5.051], [-3.041, 7.596, -5.045], [-1.519, 4.751, -4.484], [0.0, 10.878, -4.484], [1.519, 4.751, -4.484], [-1.519, 9.885, -4.196], [0.0, 3.757, -4.196], [1.519, 9.885, -4.196], [-1.519, 7.976, -3.866], [0.0, 1.848, -3.866], [1.519, 7.976, -3.866], [-1.519, 6.085, -3.178], [0.0, 12.213, -3.178], [1.519, 6.085, -3.178], [3.038, 8.141, -2.462], [0.0, 8.141, -2.462], [-3.038, 8.141, -2.462], [3.038, 6.251, -1.775], [0.0, 6.251, -1.775], [-3.038, 6.251, -1.775], [3.038, 4.341, -1.445], [0.0, 4.341, -1.445], [-3.038, 4.341, -1.445], [-1.519, 3.348, -1.156], [0.0, 9.476, -1.156], [1.519, 3.348, -1.156], [-1.519, 6.604, -0.616], [0.0, 0.476, -0.616], [1.519, 6.604, -0.616], [-1.519, 2.88, 0.616], [0.0, 9.008, 0.616], [1.519, 2.88, 0.616], [-1.519, 6.136, 1.156], [0.0, 0.008, 1.156], [1.519, 6.136, 1.156], [3.038, 5.143, 1.445], [0.0, 5.143, 1.445], [-3.038, 5.143, 1.445], [-1.519, 9.361, 1.775], [0.0, 3.233, 1.775], [1.519, 9.361, 1.775], [-1.519, 7.471, 2.462], [0.0, 1.343, 2.462], [1.519, 7.471, 2.462], [-1.519, 3.399, 3.178], [0.0, 9.527, 3.178], [1.519, 3.399, 3.178], [3.038, 7.636, 3.866], [0.0, 7.636, 3.866], [-3.038, 7.636, 3.866], [3.038, 5.727, 4.196], [0.0, 5.727, 4.196], [-3.038, 5.727, 4.196], [-1.519, 4.734, 4.484], [0.0, 10.861, 4.484], [1.519, 4.734, 4.484], [-1.517, 8.008, 5.044], [0.0, 1.872, 5.058], [1.518, 8.0, 5.065], [-1.527, 4.266, 6.28], [0.003, 10.412, 6.288], [1.522, 4.281, 6.278], [-1.515, 7.541, 6.788], [1.518, 7.534, 6.815], [0.004, 1.417, 6.813], [-3.032, 6.565, 7.195], [-0.005, 6.552, 7.198], [3.042, 6.568, 7.212], [0.001, 4.623, 7.389], [-3.043, 4.645, 7.404], [3.04, 4.641, 7.405], [-1.512, 8.87, 8.12], [0.001, 2.748, 8.159], [1.51, 8.852, 8.198], [-1.544, 4.791, 8.825], [1.54, 4.811, 8.84], [0.012, 10.942, 8.872], [1.554, 2.933, 9.504], [-1.539, 2.933, 9.533], [-0.004, 9.06, 9.523], [-3.069, 7.181, 9.975], [-0.008, 7.15, 9.977], [3.046, 7.197, 10.013], [-1.553, 6.191, 10.005], [1.542, 6.182, 10.075], [4.536, 6.159, 10.148], [-0.004, 3.326, 10.701], [-1.488, 9.306, 10.691], [1.495, 9.365, 10.876], [-1.62, 5.245, 11.672], [1.465, 5.498, 11.785], [0.123, 11.593, 11.847], [0.087, 4.411, 12.306], [-1.279, 8.626, 12.449], [1.328, 10.39, 12.545], [0.968, 2.194, 13.185], [-1.541, 6.362, 13.822], [-1.648, 2.338, 13.845], [2.765, 4.455, 13.901], [0.216, 8.584, 14.438], [0.025, 0.204, 14.69], [0.079, 4.368, 14.869], [-2.646, 4.405, 15.39], [1.9, 6.47, 15.528], [-2.483, 8.441, 15.573], [-0.716, 6.5, 16.326], [-0.72, 10.466, 16.289], [-0.738, 2.247, 16.321], [1.263, 4.366, 17.302], [1.134, 8.505, 17.147], [-3.368, 6.413, 17.208], [3.014, 6.419, 18.048], [-1.514, 4.372, 17.968], [-1.545, 8.46, 18.086], [0.302, 6.443, 18.844], [0.305, 10.508, 18.839], [0.296, 2.314, 18.874], [-2.334, 6.41, 19.694], [2.25, 4.374, 19.774], [2.212, 8.48, 19.681], [-0.424, 4.385, 20.559], [-0.434, 8.474, 20.592], [4.128, 6.404, 20.602], [1.4, 6.42, 21.368], [1.413, 10.506, 21.342], [1.415, 2.333, 21.442], [-1.298, 6.421, 22.224], [3.303, 4.361, 22.308], [-1.307, 2.347, 22.198], [-3.932, 6.403, 23.105], [0.608, 4.381, 23.087], [0.618, 8.488, 23.088]]}, "structure_relaxed_in_r2scan": {"lattice_angstrom": [[4.557, 6.128, 0.0], [-4.557, 6.128, 0.0], [-2.628, 1.09, 38.531]], "species": ["Pd", "Pd", "Pd", "Pd", "Pd", "Pd", "Pd", "Pd", "Pd", "Ga", "Ta", "Ta", "O", "O", "O", "Ga", "Ga", "Ta", "O", "O", "O", "Ga", "Ga", "Ga", "O", "O", "O", "O", "O", "O", "Ga", "Ga", "Ga", "O", "O", "O", "Ga", "Ga", "Ga", "O", "O", "O", "O", "O", "O", "Ga", "Ga", "Ga", "O", "O", "O", "Ga", "Ga", "Ga", "O", "O", "O", "O", "O", "O", "Ga", "Ga", "Ga", "O", "O", "O", "Ga", "Ga", "Ga", "O", "O", "O", "O", "O", "O", "Ga", "Ga", "Ga", "O", "O", "O", "Ga", "Ga", "Ga", "O", "O", "O", "O", "O", "O", "Ga", "Ga", "Ga", "O", "O", "O", "Ga", "Ga", "Ga", "O", "O", "O", "O", "O", "O", "Ga", "Ga", "Ga", "O", "O", "O", "Ga", "Ga", "Ga", "O", "O", "O", "O", "O", "O", "Ga", "Ga", "Ga", "O", "O", "O", "Ga", "Ga", "Ga", "O", "O", "O", "O", "O", "O", "Ta", "Ga", "Ta", "Pd", "Pd", "Pd", "Pd", "Pd", "Pd", "Pd", "Pd", "Pd", "Pd", "Ta", "Ta", "Ta", "Pd", "Pd", "Pd", "Pd", "Pd", "Pd", "Pd", "Pd", "Pd", "Ta", "Ta", "Ta", "Pd", "Pd", "Pd", "Pd", "Pd", "Pd", "Pd", "Pd", "Pd", "Ta", "Ta", "Ta"], "cartesian_positions_angstrom": [[0.516, 3.296, -14.759], [0.596, 11.444, -14.72], [0.641, 7.377, -14.595], [-1.98, 7.319, -13.8], [2.566, 5.488, -13.778], [-2.029, 3.074, -13.504], [-0.134, 1.235, -13.033], [-0.27, 5.264, -12.997], [-0.122, 9.488, -12.91], [1.773, 3.38, -12.66], [-2.912, 5.343, -12.376], [1.495, 7.139, -12.078], [0.157, 6.428, -10.681], [2.83, 6.37, -10.686], [-3.075, 6.357, -10.686], [-1.602, 3.538, -10.734], [0.034, 9.611, -10.487], [1.497, 3.178, -10.082], [1.546, 8.499, -10.059], [-0.161, 2.357, -9.946], [-1.452, 8.426, -9.763], [-0.135, 0.391, -9.585], [-1.439, 6.502, -9.56], [1.517, 6.706, -9.296], [-1.483, 4.73, -8.83], [-0.054, 10.814, -8.888], [1.51, 4.668, -8.862], [-3.092, 6.765, -8.14], [0.028, 6.754, -8.04], [3.033, 6.739, -8.052], [-3.032, 4.866, -7.524], [-0.053, 4.854, -7.395], [3.067, 4.838, -7.388], [1.517, 9.078, -7.166], [0.011, 2.944, -7.115], [-1.542, 9.067, -7.076], [-3.048, 8.04, -6.8], [-1.518, 1.997, -6.798], [-0.003, 8.126, -6.784], [-1.551, 5.212, -6.252], [0.023, 11.307, -6.271], [1.514, 5.183, -6.271], [3.036, 7.633, -5.031], [0.003, 7.631, -5.021], [-3.042, 7.617, -5.018], [-1.519, 4.751, -4.484], [0.0, 10.878, -4.484], [1.519, 4.751, -4.484], [-1.519, 9.885, -4.196], [0.0, 3.757, -4.196], [1.519, 9.885, -4.196], [-1.519, 7.976, -3.866], [0.0, 1.848, -3.866], [1.519, 7.976, -3.866], [-1.519, 6.085, -3.178], [0.0, 12.213, -3.178], [1.519, 6.085, -3.178], [3.038, 8.141, -2.462], [0.0, 8.141, -2.462], [-3.038, 8.141, -2.462], [3.038, 6.251, -1.775], [0.0, 6.251, -1.775], [-3.038, 6.251, -1.775], [3.038, 4.341, -1.445], [0.0, 4.341, -1.445], [-3.038, 4.341, -1.445], [-1.519, 3.348, -1.156], [0.0, 9.476, -1.156], [1.519, 3.348, -1.156], [-1.519, 6.604, -0.616], [0.0, 0.476, -0.616], [1.519, 6.604, -0.616], [-1.519, 2.88, 0.616], [0.0, 9.008, 0.616], [1.519, 2.88, 0.616], [-1.519, 6.136, 1.156], [0.0, 0.008, 1.156], [1.519, 6.136, 1.156], [3.038, 5.143, 1.445], [0.0, 5.143, 1.445], [-3.038, 5.143, 1.445], [-1.519, 9.361, 1.775], [0.0, 3.233, 1.775], [1.519, 9.361, 1.775], [-1.519, 7.471, 2.462], [0.0, 1.343, 2.462], [1.519, 7.471, 2.462], [-1.519, 3.399, 3.178], [0.0, 9.527, 3.178], [1.519, 3.399, 3.178], [3.038, 7.636, 3.866], [0.0, 7.636, 3.866], [-3.038, 7.636, 3.866], [3.038, 5.727, 4.196], [0.0, 5.727, 4.196], [-3.038, 5.727, 4.196], [-1.519, 4.734, 4.484], [0.0, 10.861, 4.484], [1.519, 4.734, 4.484], [-1.518, 7.991, 5.018], [0.0, 1.858, 5.029], [1.517, 7.984, 5.037], [-1.527, 4.254, 6.252], [0.002, 10.402, 6.262], [1.519, 4.278, 6.256], [-1.52, 7.54, 6.796], [1.515, 7.537, 6.824], [0.002, 1.421, 6.819], [-3.038, 6.544, 7.099], [-0.005, 6.537, 7.109], [3.04, 6.552, 7.121], [-0.003, 4.612, 7.412], [-3.046, 4.627, 7.419], [3.04, 4.628, 7.425], [-1.519, 8.873, 8.09], [0.004, 2.751, 8.128], [1.504, 8.858, 8.167], [-1.549, 4.794, 8.786], [1.54, 4.818, 8.815], [-0.002, 10.939, 8.839], [1.535, 2.93, 9.528], [-1.561, 2.949, 9.604], [0.001, 9.051, 9.561], [-3.073, 7.16, 9.877], [-0.016, 7.122, 9.898], [3.044, 7.182, 9.933], [-1.563, 6.17, 10.033], [1.537, 6.18, 10.1], [4.536, 6.156, 10.15], [-0.005, 3.341, 10.672], [-1.506, 9.263, 10.672], [1.478, 9.343, 10.833], [-1.632, 5.2, 11.632], [1.484, 5.484, 11.784], [0.129, 11.589, 11.819], [0.077, 4.425, 12.343], [-1.316, 8.655, 12.484], [1.28, 10.362, 12.613], [0.924, 2.207, 13.194], [-1.569, 6.364, 13.769], [-1.682, 2.338, 13.804], [2.684, 4.456, 13.894], [0.17, 8.566, 14.407], [-0.022, 0.197, 14.667], [0.025, 4.38, 14.884], [-2.686, 4.412, 15.333], [1.88, 6.475, 15.517], [-2.496, 8.421, 15.559], [-0.692, 6.525, 16.302], [-0.709, 10.456, 16.261], [-0.717, 2.23, 16.29], [1.29, 4.357, 17.272], [1.148, 8.52, 17.112], [-3.361, 6.412, 17.169], [3.015, 6.42, 18.015], [-1.489, 4.38, 17.901], [-1.549, 8.463, 18.069], [0.313, 6.454, 18.796], [0.334, 10.508, 18.8], [0.305, 2.306, 18.827], [-2.308, 6.397, 19.655], [2.274, 4.381, 19.732], [2.238, 8.481, 19.632], [-0.386, 4.387, 20.51], [-0.397, 8.483, 20.553], [4.158, 6.397, 20.548], [1.434, 6.416, 21.318], [1.461, 10.507, 21.281], [1.442, 2.337, 21.375], [-1.256, 6.428, 22.169], [3.344, 4.366, 22.253], [-1.265, 2.35, 22.141], [-3.887, 6.402, 23.033], [0.645, 4.38, 23.02], [0.682, 8.504, 23.041]]}}, {"contact_face": "(103)", "contact_strains_percent": [4.0, -2.6], "area_angstrom2": 55.9, "formula": "Ga48O72Pd31Ta10", "electron_barrier_eV": 0.65, "hole_barrier_eV": 3.54, "interface_energy_J_per_m2": 1.61, "k_mesh": [4, 4, 1], "largest_force_eV_per_angstrom": 0.112, "relaxation_settled": true, "thickest_mixed_layer_angstrom": 0.0, "contact_atoms": 41, "contact_atoms_over_3.6_angstrom_from_the_semiconductors": 25, "structure_from_the_learned_potential": {"lattice_angstrom": [[4.557, 6.128, 0.0], [-4.557, 6.128, 0.0], [1.307, -3.714, 34.769]], "species": ["Pd", "Pd", "Ta", "Ta", "Pd", "Pd", "Pd", "Pd", "Pd", "Pd", "Ta", "O", "O", "O", "Ga", "Ga", "Ga", "O", "O", "O", "Ga", "Ga", "Ga", "O", "O", "O", "O", "O", "O", "Ga", "Ga", "Ga", "O", "O", "O", "Ga", "Ga", "Ga", "O", "O", "O", "O", "O", "O", "Ga", "Ga", "Ga", "O", "O", "O", "Ga", "Ga", "Ga", "O", "O", "O", "O", "O", "O", "Ga", "Ga", "Ga", "O", "O", "O", "Ga", "Ga", "Ga", "O", "O", "O", "O", "O", "O", "Ga", "Ga", "Ga", "O", "O", "O", "Ga", "Ga", "Ga", "O", "O", "O", "O", "O", "O", "Ga", "Ga", "Ga", "O", "O", "O", "Ga", "Ga", "Ga", "O", "O", "O", "O", "O", "O", "Ga", "Ga", "Ga", "O", "O", "O", "Ga", "Ga", "Ga", "O", "O", "O", "O", "O", "O", "Ga", "Ga", "Ga", "O", "O", "O", "Ga", "Ga", "Ga", "O", "O", "O", "Pd", "Ta", "Pd", "Pd", "Pd", "Pd", "Pd", "Pd", "Ta", "Ta", "Pd", "Pd", "Pd", "Pd", "Pd", "Pd", "Ta", "Ta", "Pd", "Pd", "Pd", "Pd", "Pd", "Pd", "Ta", "Ta", "Pd", "Pd", "Pd", "Pd"], "cartesian_positions_angstrom": [[-0.318, 9.393, -14.603], [2.071, 6.354, -14.432], [-2.67, 4.997, -13.998], [-0.423, 2.068, -13.945], [-0.467, 6.862, -13.524], [1.882, 3.689, -13.304], [1.703, 8.724, -12.752], [-3.094, 7.126, -12.536], [-0.666, 4.193, -12.397], [-0.194, 10.982, -12.407], [1.602, 5.894, -11.902], [0.151, 6.295, -10.777], [2.986, 6.288, -10.719], [-3.045, 6.239, -10.641], [1.51, 3.405, -10.362], [0.015, 9.556, -10.354], [-1.499, 3.362, -10.251], [-1.504, 8.508, -9.99], [0.034, 2.355, -9.828], [1.509, 8.509, -9.859], [-1.561, 6.625, -9.513], [0.064, 0.477, -9.461], [1.514, 6.705, -9.196], [-1.485, 4.708, -8.881], [-0.027, 10.826, -8.882], [1.518, 4.722, -8.846], [-0.057, 6.782, -8.112], [3.076, 6.774, -8.089], [-3.02, 6.736, -8.077], [-0.003, 4.808, -7.441], [3.037, 4.809, -7.443], [-3.035, 4.832, -7.441], [-1.534, 9.051, -7.137], [1.521, 9.042, -7.148], [0.008, 2.928, -7.096], [-3.04, 8.07, -6.78], [-0.016, 8.111, -6.769], [-1.508, 1.976, -6.755], [-1.516, 5.172, -6.284], [-0.002, 11.298, -6.287], [1.517, 5.212, -6.284], [3.038, 7.594, -5.02], [-0.001, 7.605, -5.03], [-3.038, 7.595, -5.025], [-1.519, 4.751, -4.484], [0.0, 10.878, -4.484], [1.519, 4.751, -4.484], [-1.519, 9.885, -4.196], [0.0, 3.757, -4.196], [1.519, 9.885, -4.196], [-1.519, 7.976, -3.866], [0.0, 1.848, -3.866], [1.519, 7.976, -3.866], [-1.519, 6.085, -3.178], [0.0, 12.213, -3.178], [1.519, 6.085, -3.178], [3.038, 8.141, -2.462], [0.0, 8.141, -2.462], [-3.038, 8.141, -2.462], [3.038, 6.251, -1.775], [0.0, 6.251, -1.775], [-3.038, 6.251, -1.775], [3.038, 4.341, -1.445], [0.0, 4.341, -1.445], [-3.038, 4.341, -1.445], [-1.519, 3.348, -1.156], [0.0, 9.476, -1.156], [1.519, 3.348, -1.156], [-1.519, 6.604, -0.616], [0.0, 0.476, -0.616], [1.519, 6.604, -0.616], [-1.519, 2.88, 0.616], [0.0, 9.008, 0.616], [1.519, 2.88, 0.616], [-1.519, 6.136, 1.156], [0.0, 0.008, 1.156], [1.519, 6.136, 1.156], [3.038, 5.143, 1.445], [0.0, 5.143, 1.445], [-3.038, 5.143, 1.445], [-1.519, 9.361, 1.775], [0.0, 3.233, 1.775], [1.519, 9.361, 1.775], [-1.519, 7.471, 2.462], [0.0, 1.343, 2.462], [1.519, 7.471, 2.462], [-1.519, 3.399, 3.178], [0.0, 9.527, 3.178], [1.519, 3.399, 3.178], [3.038, 7.636, 3.866], [0.0, 7.636, 3.866], [-3.038, 7.636, 3.866], [3.038, 5.727, 4.196], [0.0, 5.727, 4.196], [-3.038, 5.727, 4.196], [-1.519, 4.734, 4.484], [0.0, 10.861, 4.484], [1.519, 4.734, 4.484], [-1.519, 8.021, 5.026], [-0.001, 1.88, 5.03], [1.521, 8.013, 5.03], [-1.527, 4.294, 6.279], [0.005, 10.412, 6.288], [1.521, 4.3, 6.281], [-1.519, 7.519, 6.767], [1.527, 7.515, 6.773], [0.001, 1.399, 6.782], [0.001, 6.548, 7.1], [-3.034, 6.564, 7.119], [3.04, 6.566, 7.157], [3.038, 4.676, 7.43], [-0.01, 4.633, 7.424], [-3.028, 4.681, 7.446], [-1.56, 8.86, 8.1], [-0.012, 2.727, 8.09], [1.574, 8.841, 8.12], [0.014, 10.926, 8.848], [1.543, 4.762, 8.866], [-1.54, 4.764, 8.874], [0.001, 8.998, 9.246], [1.488, 2.852, 9.456], [-1.499, 2.836, 9.498], [-0.003, 7.181, 9.724], [-3.027, 7.116, 9.884], [3.026, 7.068, 10.034], [1.462, 6.113, 10.22], [-1.486, 6.137, 10.231], [0.041, 12.195, 10.425], [0.011, 3.075, 10.65], [-1.36, 9.401, 10.785], [1.415, 9.332, 10.809], [0.007, 4.881, 11.772], [0.028, 9.774, 11.995], [-2.454, 5.535, 12.622], [-0.005, 2.281, 12.723], [-0.26, 7.207, 13.083], [2.069, 4.036, 13.166], [4.203, 5.83, 13.641], [2.028, 8.938, 13.769], [-2.591, 7.667, 14.219], [-0.39, 4.606, 14.306], [-0.432, 9.396, 14.79], [1.824, 6.355, 14.816], [-2.856, 5.066, 15.299], [-0.513, 1.957, 15.318], [-0.624, 6.817, 15.9], [1.662, 3.762, 15.899], [3.846, 5.54, 16.38], [1.6, 8.602, 16.418], [-3.03, 7.314, 16.985], [-0.78, 4.251, 16.995], [-0.852, 9.06, 17.544], [1.429, 6.035, 17.511], [-3.255, 4.723, 18.059], [-0.934, 1.642, 18.074], [1.254, 3.442, 18.629], [-1.01, 6.494, 18.648], [3.46, 5.196, 19.151], [1.191, 8.282, 19.236], [-3.379, 6.99, 19.736], [-1.224, 3.937, 19.699]]}, "structure_relaxed_in_r2scan": {"lattice_angstrom": [[4.557, 6.128, 0.0], [-4.557, 6.128, 0.0], [1.207, -3.75, 34.67]], "species": ["Pd", "Pd", "Ta", "Ta", "Pd", "Pd", "Pd", "Pd", "Pd", "Pd", "Ta", "O", "O", "O", "Ga", "Ga", "Ga", "O", "O", "O", "Ga", "Ga", "Ga", "O", "O", "O", "O", "O", "O", "Ga", "Ga", "Ga", "O", "O", "O", "Ga", "Ga", "Ga", "O", "O", "O", "O", "O", "O", "Ga", "Ga", "Ga", "O", "O", "O", "Ga", "Ga", "Ga", "O", "O", "O", "O", "O", "O", "Ga", "Ga", "Ga", "O", "O", "O", "Ga", "Ga", "Ga", "O", "O", "O", "O", "O", "O", "Ga", "Ga", "Ga", "O", "O", "O", "Ga", "Ga", "Ga", "O", "O", "O", "O", "O", "O", "Ga", "Ga", "Ga", "O", "O", "O", "Ga", "Ga", "Ga", "O", "O", "O", "O", "O", "O", "Ga", "Ga", "Ga", "O", "O", "O", "Ga", "Ga", "Ga", "O", "O", "O", "O", "O", "O", "Ga", "Ga", "Ga", "O", "O", "O", "Ga", "Ga", "Ga", "O", "O", "O", "Pd", "Ta", "Pd", "Pd", "Pd", "Pd", "Pd", "Pd", "Ta", "Ta", "Pd", "Pd", "Pd", "Pd", "Pd", "Pd", "Ta", "Ta", "Pd", "Pd", "Pd", "Pd", "Pd", "Pd", "Ta", "Ta", "Pd", "Pd", "Pd", "Pd"], "cartesian_positions_angstrom": [[-0.24, 9.421, -14.522], [2.16, 6.421, -14.403], [-2.598, 5.023, -13.957], [-0.33, 2.088, -13.898], [-0.372, 6.895, -13.481], [1.982, 3.75, -13.199], [1.839, 8.811, -12.655], [-2.978, 7.182, -12.472], [-0.534, 4.236, -12.331], [-0.13, 11.106, -12.414], [1.624, 5.977, -11.932], [0.159, 6.31, -10.753], [2.969, 6.3, -10.667], [-3.053, 6.267, -10.614], [1.472, 3.391, -10.355], [0.007, 9.572, -10.391], [-1.536, 3.353, -10.27], [-1.512, 8.521, -9.985], [-0.004, 2.354, -9.793], [1.479, 8.512, -9.806], [-1.552, 6.63, -9.514], [0.047, 0.482, -9.451], [1.502, 6.704, -9.2], [-1.501, 4.708, -8.872], [-0.032, 10.832, -8.863], [1.504, 4.718, -8.839], [-0.06, 6.778, -8.088], [3.052, 6.77, -8.057], [-3.025, 6.745, -8.065], [-0.014, 4.814, -7.448], [3.036, 4.818, -7.45], [-3.041, 4.841, -7.458], [-1.539, 9.062, -7.112], [1.516, 9.061, -7.102], [0.002, 2.938, -7.064], [-3.044, 8.078, -6.781], [-0.02, 8.119, -6.773], [-1.516, 1.984, -6.755], [-1.523, 5.172, -6.274], [-0.004, 11.3, -6.275], [1.511, 5.202, -6.274], [3.037, 7.607, -5.008], [-0.003, 7.618, -5.021], [-3.038, 7.61, -5.015], [-1.519, 4.751, -4.484], [0.0, 10.878, -4.484], [1.519, 4.751, -4.484], [-1.519, 9.885, -4.196], [0.0, 3.757, -4.196], [1.519, 9.885, -4.196], [-1.519, 7.976, -3.866], [0.0, 1.848, -3.866], [1.519, 7.976, -3.866], [-1.519, 6.085, -3.178], [0.0, 12.213, -3.178], [1.519, 6.085, -3.178], [3.038, 8.141, -2.462], [0.0, 8.141, -2.462], [-3.038, 8.141, -2.462], [3.038, 6.251, -1.775], [0.0, 6.251, -1.775], [-3.038, 6.251, -1.775], [3.038, 4.341, -1.445], [0.0, 4.341, -1.445], [-3.038, 4.341, -1.445], [-1.519, 3.348, -1.156], [0.0, 9.476, -1.156], [1.519, 3.348, -1.156], [-1.519, 6.604, -0.616], [0.0, 0.476, -0.616], [1.519, 6.604, -0.616], [-1.519, 2.88, 0.616], [0.0, 9.008, 0.616], [1.519, 2.88, 0.616], [-1.519, 6.136, 1.156], [0.0, 0.008, 1.156], [1.519, 6.136, 1.156], [3.038, 5.143, 1.445], [0.0, 5.143, 1.445], [-3.038, 5.143, 1.445], [-1.519, 9.361, 1.775], [0.0, 3.233, 1.775], [1.519, 9.361, 1.775], [-1.519, 7.471, 2.462], [0.0, 1.343, 2.462], [1.519, 7.471, 2.462], [-1.519, 3.399, 3.178], [0.0, 9.527, 3.178], [1.519, 3.399, 3.178], [3.038, 7.636, 3.866], [0.0, 7.636, 3.866], [-3.038, 7.636, 3.866], [3.038, 5.727, 4.196], [0.0, 5.727, 4.196], [-3.038, 5.727, 4.196], [-1.519, 4.734, 4.484], [0.0, 10.861, 4.484], [1.519, 4.734, 4.484], [-1.518, 8.006, 5.015], [-0.001, 1.867, 5.021], [1.522, 7.996, 5.02], [-1.518, 4.292, 6.266], [0.01, 10.409, 6.271], [1.526, 4.302, 6.274], [-1.515, 7.511, 6.77], [1.53, 7.502, 6.775], [0.007, 1.402, 6.789], [0.004, 6.532, 7.064], [-3.032, 6.552, 7.08], [3.05, 6.554, 7.125], [3.048, 4.666, 7.439], [-0.004, 4.628, 7.444], [-3.02, 4.669, 7.446], [-1.537, 8.857, 8.08], [-0.004, 2.728, 8.084], [1.576, 8.838, 8.094], [0.027, 10.92, 8.825], [1.554, 4.766, 8.86], [-1.533, 4.766, 8.854], [0.018, 8.975, 9.256], [1.514, 2.87, 9.467], [-1.507, 2.842, 9.503], [0.014, 7.15, 9.703], [-3.014, 7.133, 9.842], [3.036, 7.072, 10.019], [1.479, 6.104, 10.272], [-1.49, 6.144, 10.251], [0.063, 12.207, 10.401], [0.016, 3.076, 10.633], [-1.346, 9.394, 10.75], [1.397, 9.311, 10.761], [-0.02, 4.858, 11.76], [0.028, 9.764, 12.011], [-2.503, 5.525, 12.564], [-0.038, 2.245, 12.672], [-0.338, 7.187, 12.997], [2.029, 3.985, 13.121], [4.154, 5.788, 13.572], [1.994, 8.939, 13.715], [-2.631, 7.652, 14.2], [-0.409, 4.605, 14.278], [-0.47, 9.363, 14.731], [1.786, 6.344, 14.744], [-2.895, 5.06, 15.267], [-0.558, 1.934, 15.27], [-0.651, 6.802, 15.851], [1.632, 3.748, 15.854], [3.812, 5.52, 16.346], [1.582, 8.59, 16.359], [-3.064, 7.307, 16.935], [-0.809, 4.229, 16.95], [-0.875, 9.062, 17.48], [1.404, 6.025, 17.464], [-3.274, 4.706, 18.013], [-0.96, 1.645, 18.028], [1.23, 3.424, 18.594], [-1.017, 6.494, 18.597], [3.444, 5.201, 19.112], [1.176, 8.279, 19.176], [-3.386, 6.968, 19.673], [-1.224, 3.97, 19.657]]}}, {"contact_face": "(103)", "contact_strains_percent": [4.0, -2.6], "area_angstrom2": 55.9, "formula": "Ga48O72Pd31Ta11", "electron_barrier_eV": 0.8, "hole_barrier_eV": 3.38, "interface_energy_J_per_m2": 1.66, "rough_electron_barriers_at_the_semiconductors_upper_and_lower_faces_from_the_field_in_its_middle_eV": [0.89, 0.72], "k_mesh": [4, 4, 1], "largest_force_eV_per_angstrom": 0.095, "relaxation_settled": true, "thickest_mixed_layer_angstrom": 0.8, "contact_atoms": 42, "contact_atoms_over_3.6_angstrom_from_the_semiconductors": 24, "structure_from_the_learned_potential": {"lattice_angstrom": [[4.557, 6.128, 0.0], [-4.557, 6.128, 0.0], [-1.302, 1.774, 35.255]], "species": ["Ta", "Ta", "Pd", "Pd", "Pd", "Pd", "Pd", "Pd", "Ta", "Ga", "Pd", "Ta", "O", "O", "O", "O", "Ga", "Ga", "O", "O", "Ga", "Ga", "Ga", "O", "O", "O", "O", "O", "O", "Ga", "Ga", "Ga", "O", "O", "O", "Ga", "Ga", "Ga", "O", "O", "O", "O", "O", "O", "Ga", "Ga", "Ga", "O", "O", "O", "Ga", "Ga", "Ga", "O", "O", "O", "O", "O", "O", "Ga", "Ga", "Ga", "O", "O", "O", "Ga", "Ga", "Ga", "O", "O", "O", "O", "O", "O", "Ga", "Ga", "Ga", "O", "O", "O", "Ga", "Ga", "Ga", "O", "O", "O", "O", "O", "O", "Ga", "Ga", "Ga", "O", "O", "O", "Ga", "Ga", "Ga", "O", "O", "O", "O", "O", "O", "Ga", "Ga", "Ga", "O", "O", "O", "Ga", "Ga", "Ga", "O", "O", "O", "O", "O", "O", "Ga", "Ga", "Ga", "O", "O", "O", "Ga", "Ga", "Ga", "O", "O", "O", "Ta", "Pd", "Pd", "Pd", "Pd", "Pd", "Pd", "Ta", "Ta", "Pd", "Pd", "Pd", "Pd", "Pd", "Pd", "Ta", "Ta", "Pd", "Pd", "Pd", "Pd", "Pd", "Pd", "Ta", "Ta", "Pd", "Pd", "Pd", "Pd", "Pd", "Pd"], "cartesian_positions_angstrom": [[0.293, 6.949, -14.904], [2.585, 3.869, -14.822], [0.281, 1.949, -14.048], [-1.765, 5.162, -14.033], [2.539, 6.672, -13.544], [-1.685, 7.911, -13.18], [0.768, 4.408, -13.095], [1.053, 9.222, -13.045], [-3.657, 5.945, -12.55], [0.284, 6.722, -12.275], [-1.193, 10.548, -12.304], [-1.542, 2.241, -11.402], [-3.13, 6.309, -10.78], [-0.022, 2.921, -10.653], [3.225, 6.619, -10.648], [0.088, 6.275, -10.539], [1.734, 3.621, -10.514], [0.045, 9.479, -10.392], [1.644, 8.487, -10.031], [-1.516, 8.456, -9.935], [-1.492, 6.598, -9.45], [0.041, 0.285, -9.338], [1.509, 6.602, -9.296], [1.638, 4.696, -8.928], [0.026, 10.712, -8.904], [-1.542, 4.837, -8.758], [-3.109, 6.835, -8.166], [3.074, 6.732, -8.095], [0.065, 6.793, -8.042], [-0.073, 4.843, -7.46], [-2.968, 4.794, -7.452], [3.028, 4.761, -7.42], [-0.012, 2.93, -7.241], [1.543, 9.029, -7.163], [-1.515, 9.018, -7.134], [1.496, 1.986, -6.795], [-1.498, 1.962, -6.788], [0.018, 8.11, -6.742], [-1.527, 5.245, -6.234], [0.02, 11.267, -6.317], [1.498, 5.134, -6.308], [3.045, 7.598, -5.042], [0.006, 7.603, -5.01], [-3.051, 7.623, -5.046], [-1.519, 4.751, -4.484], [0.0, 10.878, -4.484], [1.519, 4.751, -4.484], [-1.519, 9.885, -4.196], [0.0, 3.757, -4.196], [1.519, 9.885, -4.196], [-1.519, 7.976, -3.866], [0.0, 1.848, -3.866], [1.519, 7.976, -3.866], [-1.519, 6.085, -3.178], [0.0, 12.213, -3.178], [1.519, 6.085, -3.178], [3.038, 8.141, -2.462], [0.0, 8.141, -2.462], [-3.038, 8.141, -2.462], [3.038, 6.251, -1.775], [0.0, 6.251, -1.775], [-3.038, 6.251, -1.775], [3.038, 4.341, -1.445], [0.0, 4.341, -1.445], [-3.038, 4.341, -1.445], [-1.519, 3.348, -1.156], [0.0, 9.476, -1.156], [1.519, 3.348, -1.156], [-1.519, 6.604, -0.616], [0.0, 0.476, -0.616], [1.519, 6.604, -0.616], [-1.519, 2.88, 0.616], [0.0, 9.008, 0.616], [1.519, 2.88, 0.616], [-1.519, 6.136, 1.156], [0.0, 0.008, 1.156], [1.519, 6.136, 1.156], [3.038, 5.143, 1.445], [0.0, 5.143, 1.445], [-3.038, 5.143, 1.445], [-1.519, 9.361, 1.775], [0.0, 3.233, 1.775], [1.519, 9.361, 1.775], [-1.519, 7.471, 2.462], [0.0, 1.343, 2.462], [1.519, 7.471, 2.462], [-1.519, 3.399, 3.178], [0.0, 9.527, 3.178], [1.519, 3.399, 3.178], [3.038, 7.636, 3.866], [0.0, 7.636, 3.866], [-3.038, 7.636, 3.866], [3.038, 5.727, 4.196], [0.0, 5.727, 4.196], [-3.038, 5.727, 4.196], [-1.519, 4.734, 4.484], [0.0, 10.861, 4.484], [1.519, 4.734, 4.484], [-1.521, 8.016, 5.021], [-0.0, 1.885, 5.031], [1.522, 8.009, 5.029], [-1.511, 4.308, 6.288], [0.001, 10.41, 6.285], [1.509, 4.318, 6.29], [-1.532, 7.505, 6.757], [1.533, 7.501, 6.767], [0.003, 1.409, 6.783], [-0.003, 6.565, 7.133], [-3.044, 6.558, 7.128], [3.05, 6.563, 7.15], [3.026, 4.678, 7.431], [-3.023, 4.673, 7.432], [-0.002, 4.649, 7.46], [-1.576, 8.861, 8.063], [1.585, 8.844, 8.093], [-0.004, 2.717, 8.111], [0.014, 10.909, 8.835], [-1.538, 4.761, 8.891], [1.535, 4.783, 8.902], [-0.006, 8.936, 9.142], [1.466, 2.883, 9.501], [-1.464, 2.84, 9.526], [0.015, 7.167, 9.802], [-2.968, 7.095, 9.919], [2.992, 7.065, 10.024], [-1.423, 6.045, 10.303], [0.025, 12.206, 10.3], [1.446, 6.066, 10.364], [-1.415, 9.364, 10.668], [0.007, 3.138, 10.707], [1.436, 9.356, 10.739], [-0.018, 9.478, 11.91], [-0.002, 4.822, 12.094], [-2.292, 7.57, 12.41], [0.13, 11.972, 12.781], [-1.868, 2.906, 12.826], [0.288, 7.231, 13.334], [2.416, 4.173, 13.443], [-2.002, 5.422, 13.859], [0.328, 2.367, 14.034], [2.643, 6.727, 14.534], [0.404, 9.763, 14.518], [0.388, 4.974, 14.972], [-1.754, 8.026, 14.986], [-1.737, 3.182, 15.617], [-3.995, 6.246, 15.55], [2.888, 4.481, 16.079], [0.636, 7.523, 16.113], [0.708, 2.692, 16.674], [-1.599, 5.762, 16.681], [3.1, 7.046, 17.231], [0.758, 10.131, 17.244], [0.876, 5.273, 17.732], [-1.41, 8.353, 17.742], [-3.603, 6.582, 18.356], [-1.359, 3.495, 18.341], [3.275, 4.798, 18.896], [1.05, 7.862, 18.866], [1.015, 2.985, 19.459], [-1.142, 6.07, 19.449], [3.46, 7.289, 20.046], [1.207, 10.543, 19.905]]}, "structure_relaxed_in_r2scan": {"lattice_angstrom": [[4.557, 6.128, 0.0], [-4.557, 6.128, 0.0], [-1.291, 1.814, 35.184]], "species": ["Ta", "Ta", "Pd", "Pd", "Pd", "Pd", "Pd", "Pd", "Ta", "Ga", "Pd", "Ta", "O", "O", "O", "O", "Ga", "Ga", "O", "O", "Ga", "Ga", "Ga", "O", "O", "O", "O", "O", "O", "Ga", "Ga", "Ga", "O", "O", "O", "Ga", "Ga", "Ga", "O", "O", "O", "O", "O", "O", "Ga", "Ga", "Ga", "O", "O", "O", "Ga", "Ga", "Ga", "O", "O", "O", "O", "O", "O", "Ga", "Ga", "Ga", "O", "O", "O", "Ga", "Ga", "Ga", "O", "O", "O", "O", "O", "O", "Ga", "Ga", "Ga", "O", "O", "O", "Ga", "Ga", "Ga", "O", "O", "O", "O", "O", "O", "Ga", "Ga", "Ga", "O", "O", "O", "Ga", "Ga", "Ga", "O", "O", "O", "O", "O", "O", "Ga", "Ga", "Ga", "O", "O", "O", "Ga", "Ga", "Ga", "O", "O", "O", "O", "O", "O", "Ga", "Ga", "Ga", "O", "O", "O", "Ga", "Ga", "Ga", "O", "O", "O", "Ta", "Pd", "Pd", "Pd", "Pd", "Pd", "Pd", "Ta", "Ta", "Pd", "Pd", "Pd", "Pd", "Pd", "Pd", "Ta", "Ta", "Pd", "Pd", "Pd", "Pd", "Pd", "Pd", "Ta", "Ta", "Pd", "Pd", "Pd", "Pd", "Pd", "Pd"], "cartesian_positions_angstrom": [[0.245, 6.859, -14.871], [2.555, 3.781, -14.774], [0.207, 1.882, -13.926], [-1.776, 5.078, -13.974], [2.461, 6.612, -13.495], [-1.697, 7.856, -13.142], [0.762, 4.31, -13.009], [1.009, 9.179, -13.001], [-3.647, 5.938, -12.508], [0.252, 6.615, -12.263], [-1.173, 10.543, -12.292], [-1.5, 2.29, -11.434], [-3.116, 6.308, -10.728], [-0.045, 2.926, -10.533], [3.242, 6.657, -10.651], [0.071, 6.282, -10.507], [1.714, 3.631, -10.524], [0.031, 9.477, -10.391], [1.627, 8.485, -10.07], [-1.53, 8.471, -9.904], [-1.506, 6.608, -9.463], [0.035, 0.305, -9.34], [1.52, 6.635, -9.325], [1.636, 4.721, -8.908], [0.022, 10.73, -8.865], [-1.541, 4.857, -8.731], [-3.123, 6.84, -8.134], [3.077, 6.754, -8.081], [0.083, 6.809, -8.027], [-0.058, 4.874, -7.472], [-2.974, 4.824, -7.449], [3.032, 4.783, -7.436], [-0.008, 2.963, -7.19], [1.543, 9.062, -7.118], [-1.513, 9.044, -7.082], [1.499, 2.001, -6.795], [-1.497, 1.983, -6.795], [0.021, 8.121, -6.747], [-1.523, 5.26, -6.218], [0.016, 11.286, -6.29], [1.508, 5.148, -6.288], [3.044, 7.623, -5.03], [0.007, 7.623, -4.998], [-3.049, 7.638, -5.03], [-1.519, 4.751, -4.484], [0.0, 10.878, -4.484], [1.519, 4.751, -4.484], [-1.519, 9.885, -4.196], [0.0, 3.757, -4.196], [1.519, 9.885, -4.196], [-1.519, 7.976, -3.866], [0.0, 1.848, -3.866], [1.519, 7.976, -3.866], [-1.519, 6.085, -3.178], [0.0, 12.213, -3.178], [1.519, 6.085, -3.178], [3.038, 8.141, -2.462], [0.0, 8.141, -2.462], [-3.038, 8.141, -2.462], [3.038, 6.251, -1.775], [0.0, 6.251, -1.775], [-3.038, 6.251, -1.775], [3.038, 4.341, -1.445], [0.0, 4.341, -1.445], [-3.038, 4.341, -1.445], [-1.519, 3.348, -1.156], [0.0, 9.476, -1.156], [1.519, 3.348, -1.156], [-1.519, 6.604, -0.616], [0.0, 0.476, -0.616], [1.519, 6.604, -0.616], [-1.519, 2.88, 0.616], [0.0, 9.008, 0.616], [1.519, 2.88, 0.616], [-1.519, 6.136, 1.156], [0.0, 0.008, 1.156], [1.519, 6.136, 1.156], [3.038, 5.143, 1.445], [0.0, 5.143, 1.445], [-3.038, 5.143, 1.445], [-1.519, 9.361, 1.775], [0.0, 3.233, 1.775], [1.519, 9.361, 1.775], [-1.519, 7.471, 2.462], [0.0, 1.343, 2.462], [1.519, 7.471, 2.462], [-1.519, 3.399, 3.178], [0.0, 9.527, 3.178], [1.519, 3.399, 3.178], [3.038, 7.636, 3.866], [0.0, 7.636, 3.866], [-3.038, 7.636, 3.866], [3.038, 5.727, 4.196], [0.0, 5.727, 4.196], [-3.038, 5.727, 4.196], [-1.519, 4.734, 4.484], [0.0, 10.861, 4.484], [1.519, 4.734, 4.484], [-1.52, 8.001, 5.006], [-0.0, 1.869, 5.017], [1.522, 7.996, 5.013], [-1.508, 4.304, 6.271], [0.004, 10.412, 6.267], [1.512, 4.31, 6.272], [-1.526, 7.503, 6.761], [1.532, 7.5, 6.771], [0.004, 1.409, 6.791], [0.001, 6.545, 7.074], [-3.042, 6.546, 7.073], [3.05, 6.552, 7.101], [3.026, 4.67, 7.442], [-3.018, 4.668, 7.441], [0.003, 4.638, 7.473], [-1.559, 8.864, 8.036], [1.58, 8.853, 8.062], [-0.003, 2.718, 8.098], [0.015, 10.912, 8.816], [-1.525, 4.766, 8.87], [1.534, 4.779, 8.873], [-0.0, 8.945, 9.147], [1.471, 2.882, 9.515], [-1.47, 2.846, 9.54], [0.018, 7.175, 9.741], [-2.969, 7.101, 9.854], [2.991, 7.073, 9.982], [-1.414, 6.067, 10.312], [0.034, 12.235, 10.319], [1.433, 6.086, 10.371], [-1.424, 9.347, 10.657], [0.007, 3.126, 10.699], [1.439, 9.34, 10.722], [-0.029, 9.437, 11.914], [0.003, 4.827, 12.089], [-2.329, 7.5, 12.401], [0.084, 11.906, 12.761], [-1.863, 2.914, 12.821], [0.269, 7.211, 13.325], [2.415, 4.093, 13.462], [-2.007, 5.405, 13.875], [0.291, 2.318, 14.038], [2.627, 6.682, 14.517], [0.4, 9.731, 14.506], [0.376, 4.938, 14.939], [-1.76, 7.987, 14.997], [-1.753, 3.136, 15.617], [-4.018, 6.201, 15.535], [2.881, 4.45, 16.072], [0.629, 7.482, 16.107], [0.683, 2.657, 16.651], [-1.618, 5.712, 16.673], [3.076, 6.998, 17.244], [0.737, 10.077, 17.239], [0.852, 5.225, 17.716], [-1.441, 8.299, 17.733], [-3.617, 6.53, 18.353], [-1.38, 3.461, 18.33], [3.25, 4.748, 18.889], [1.012, 7.814, 18.861], [0.96, 2.936, 19.445], [-1.152, 5.978, 19.455], [3.425, 7.241, 20.068], [1.184, 10.509, 19.915]]}}], "notes_on_the_results": {"notes": ["at electron barriers under 0.31 eV the Fermi level is inside r²SCAN's own conduction band, whose electrons may hold the barrier up", "in 1 of its 3 cells the two crystals have mixed, so the interface isn't abrupt: the barrier there is that of the mixed layer found, and not of the contact's own crystal and face, and the interface energy includes the heat of that reaction, as far as this thin cell and short search let it go", "the search could add or remove atoms at the chemical potentials given, as if from a reservoir, and the interface energy includes what that gained; had the two crystals been their only source, with pure elements left over, the same cells would give 1.70 J/m², or less if those elements reacted in turn", "the valence edge is the highest level on the k-mesh, without spin–orbit coupling, so the gap and the hole barrier may be a little over this method's converged values"]}, "run_times": ["structure search with the learned potential PET-MAD, 3 runs (161 to 175 atoms): 966 to 1,240 s each on 16 vCPUs (AMD EPYC).", "r²SCAN relaxation, 3 runs (161 to 175 atoms): 159 to 1,320 s each on 16 vCPUs (AMD EPYC, Intel Xeon).", "r²SCAN single point (175 atoms): 908 s on 16 vCPUs (AMD EPYC).", "r²SCAN single point, 2 runs (161 to 162 atoms): 387 to 615 s each on 16 vCPUs (Intel Xeon)."]}